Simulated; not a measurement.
{"material": "amorphous SiO₂/largely crystalline HfO₂ with an oxide layer of Be", "family": "dipole layers between amorphous silica and largely crystalline hafnia", "design": {"dopant": "Be", "codopant": null, "share": 50}, "added_cations_1e14_per_cm2": {"Be": 7.26}, "method": "Learned potentials made this structure. NEP89 quenched the two films, and PET-MAD relaxed them, and then, with every mass set to 25 u, melted the middle of the stack at 5000 K, held it at 3200 K for 4.5 ps, cooled it to 1400 K in 9 ps and then to 100 K, and relaxed it. r²SCAN at 500 eV (PAW, Γ point, dipole correction) then relaxed it for up to 12 steps, towards 0.12 eV/Å. Atoms tagged 0 stayed where the potentials put them, and those tagged 2 moved as one body. The undoped stacks' and crystalline oxides' values were calculated beforehand in the DFT code, with the same PAW files. A threshold shift is the vacuum step of a blank, which is the same stack with a layer of HfO₂, less this stack's.", "check_against_measurements": "This method missed its check: for six elements, differences between mean shifts were 0.32 V off, where 0.25 was allowed and predicting no change gives 0.44. That supports a large change's direction, and not its size. The other quantities are unchecked. No measured shift was compared for Be.", "limits": "There is no silicon channel, gate metal or fixed charge, and the layer was put at the interface by hand. The potentials have no explicit long-range electrostatics. PET-MAD's energies favour large dipoles more than r²SCAN's do, so it probably exaggerates differences between layers. The slab's free faces can set its gap. The melt's height is fixed by an assumed volume for each oxide, which the added thickness mostly repeats.", "note": "This is one small glass. Its step scatters from glass to glass by 0.6 to 1.2 V, depending on the layer, so only the mean of many is a prediction. A state's shares are as the DFT code divides it among the atoms, and another division would give other shares.", "zero_of_the_shifts": "The blank only adds HfO₂ to HfO₂, which should shift nothing, yet its vacuum step lies 0.26 ± 0.05 V from that of the stack with no layer, for an unknown cause. So the zero of these shifts is unsure by about that much, and those from the blank were mostly more negative than the measured ones.", "threshold_shift_of_all_cells_V": {"mean": 0.151, "standard_error": 0.078, "cells": 127, "mean_from_the_stack_with_no_layer": 0.411}, "r2SCAN": {"vacuum_step_hafnia_less_silica_eV": -1.958, "slab_gap_eV": 3.654, "highest_filled_state_shares": {"O": 0.94, "Si": 0.04, "Hf": 0.0, "Be": 0.02}, "lowest_empty_state_shares": {"O": 0.4, "Si": 0.0, "Hf": 0.59, "Be": 0.01}, "threshold_shift_V": 0.369, "largest_force_left_eV_per_angstrom": 0.07, "dopants": {"Be": {"effective_coordination_number": 3.19, "oxygen_bond_angstrom": 1.573, "share_of_its_oxygens_on_Si": 0.38, "share_of_its_oxygens_on_Hf": 0.76}}, "Si_O_Si_bridges": 41, "oxygens_on_one_Si": 14, "O_O_bonds": 0}, "structure_from_the_learned_potentials": {"cell_angstrom": [10.5, 10.5, 28.0], "elements": "O Si O O Si O O O O O O O Si Si O O Si Si O O Si O O O O O O Si Si O Si Si O Si Si Si O Si O O O Si Si O O O O O Si Si O O Si Si O O O O O O Si O O O O Si O O O O Si O O O O Hf O O Hf O O O O O O O Hf O O O O O O Hf O O O O Hf O O O Hf Hf O O Hf Hf O O O O O O O O Hf O Hf O Hf Hf O Hf O Hf O Hf O Hf Hf O Hf O O Hf O Hf Hf O O Hf O Hf O Be Be Be Be O O O O O Be Be Be O O Be", "tags": "1110101000100111000001001001111110110001010111110001001000010100101100101222221122111122212121221122121111222111111212221222212121112121222112111111111111111111", "positions_angstrom": [[2.237, 2.794, 9.976], [2.448, 7.154, 13.842], [0.001, 1.415, 10.592], [10.174, 3.996, 5.459], [6.613, 2.228, 12.009], [6.128, 1.006, 5.937], [5.952, 1.688, 10.602], [4.032, 7.667, 8.56], [0.287, 7.834, 7.775], [8.171, 8.088, 8.124], [3.804, 0.208, 12.851], [9.475, 1.37, 5.85], [5.433, 10.312, 6.831], [3.124, 4.18, 9.75], [9.774, 8.372, 10.118], [8.687, 10.143, 11.575], [9.619, 8.668, 8.525], [2.504, 10.096, 7.093], [2.319, 4.42, 5.837], [2.261, 8.677, 6.291], [0.765, 8.012, 6.23], [6.76, 7.162, 10.11], [1.303, 0.606, 6.72], [10.314, 9.224, 5.62], [1.721, 6.171, 12.724], [5.412, 8.695, 6.514], [7.575, 3.194, 5.761], [5.193, 4.718, 12.005], [4.21, 9.308, 12.222], [2.17, 5.284, 10.325], [6.563, 7.495, 11.689], [8.953, 1.061, 10.879], [10.245, 3.988, 10.006], [4.936, 7.294, 7.256], [6.987, 3.435, 16.393], [0.758, 2.863, 10.653], [6.409, 2.52, 8.063], [6.594, 1.3, 9.124], [6.242, 6.45, 7.703], [4.556, 4.303, 10.58], [8.523, 5.543, 8.683], [9.282, 8.656, 11.64], [10.264, 0.127, 6.504], [8.152, 1.129, 9.485], [0.856, 3.186, 12.231], [3.152, 8.284, 12.969], [5.675, 6.244, 12.242], [5.764, 8.766, 12.333], [9.132, 2.937, 6.167], [0.816, 5.0, 6.091], [6.099, 10.469, 8.314], [2.034, 7.838, 10.413], [6.217, 2.586, 6.438], [9.75, 4.507, 8.557], [3.522, 6.758, 14.977], [9.269, 3.171, 7.772], [0.504, 5.069, 7.689], [4.152, 6.164, 6.38], [0.719, 6.55, 5.527], [4.098, 9.332, 10.621], [3.755, 4.588, 6.61], [6.661, 3.924, 12.15], [2.544, 9.824, 8.685], [3.454, 4.271, 8.174], [10.438, 8.638, 12.756], [7.463, 6.754, 8.696], [1.017, 4.68, 15.251], [8.228, 2.046, 11.951], [3.888, 0.28, 6.69], [4.923, 3.544, 6.112], [3.127, 8.596, 9.564], [9.679, 10.195, 7.967], [4.844, 0.632, 18.825], [2.884, 2.435, 20.521], [0.158, 2.426, 20.716], [4.288, 7.676, 21.011], [2.916, 0.678, 22.472], [8.168, 0.678, 22.472], [0.415, 4.654, 13.379], [4.812, 9.214, 16.793], [0.152, 5.923, 20.72], [8.162, 4.177, 22.487], [10.339, 4.196, 18.87], [7.673, 9.828, 17.461], [4.644, 4.142, 18.879], [6.793, 4.005, 14.874], [9.535, 4.173, 21.011], [2.912, 4.175, 22.482], [0.478, 0.671, 22.531], [8.112, 7.647, 12.179], [2.876, 5.92, 20.524], [7.015, 7.496, 18.258], [8.126, 5.921, 20.526], [8.726, 7.969, 17.382], [8.135, 2.437, 20.526], [0.159, 9.421, 20.712], [10.287, 9.264, 16.872], [0.501, 1.608, 16.486], [1.626, 2.426, 22.104], [8.165, 7.674, 22.477], [2.393, 9.352, 16.922], [5.724, 7.681, 22.541], [3.331, 7.572, 17.281], [0.708, 2.351, 18.412], [2.082, 0.891, 18.695], [3.687, 4.198, 15.775], [4.288, 4.177, 21.011], [6.877, 2.429, 22.108], [5.405, 9.426, 20.719], [5.842, 1.826, 13.343], [9.951, 0.647, 18.759], [1.604, 0.08, 14.494], [1.14, 7.434, 14.879], [2.233, 3.355, 17.627], [5.576, 2.582, 16.603], [0.474, 7.674, 22.536], [5.892, 5.742, 18.491], [5.728, 0.677, 22.534], [9.54, 7.672, 21.008], [5.721, 4.177, 22.54], [5.901, 9.387, 18.425], [4.294, 0.679, 21.007], [2.913, 7.674, 22.478], [6.872, 5.926, 22.111], [5.409, 2.43, 20.718], [9.108, 0.671, 16.679], [5.402, 5.929, 20.725], [1.128, 9.658, 18.538], [2.883, 9.424, 20.523], [0.555, 6.061, 18.528], [0.186, 9.301, 14.59], [9.062, 10.347, 14.897], [1.625, 9.421, 22.103], [3.43, 1.213, 16.291], [8.135, 9.424, 20.524], [4.017, 2.347, 17.982], [0.471, 4.173, 22.537], [9.545, 0.673, 21.006], [6.875, 9.426, 22.105], [9.971, 6.44, 16.772], [4.566, 7.707, 18.914], [1.621, 5.921, 22.108], [9.756, 7.649, 18.972], [4.482, 2.74, 14.582], [8.188, 2.383, 16.574], [2.633, 0.789, 13.547], [1.958, 6.522, 11.079], [3.627, 10.22, 16.594], [7.613, 4.301, 13.584], [1.799, 7.721, 18.726], [4.303, 4.236, 13.236], [7.143, 4.622, 17.493], [9.021, 4.801, 13.452], [4.891, 6.21, 16.876], [0.786, 6.15, 15.872], [2.248, 4.389, 16.369], [4.253, 5.584, 15.619], [2.604, 2.189, 14.217], [1.991, 5.91, 17.059], [1.892, 1.389, 15.513]]}, "structure_after_r2SCAN": {"cell_angstrom": [10.5, 10.5, 28.0], "elements": "O Si O O Si O O O O O O O Si Si O O Si Si O O Si O O O O O O Si Si O Si Si O Si Si Si O Si O O O Si Si O O O O O Si Si O O Si Si O O O O O O Si O O O O Si O O O O Si O O O O Hf O O Hf O O O O O O O Hf O O O O O O Hf O O O O Hf O O O Hf Hf O O Hf Hf O O O O O O O O Hf O Hf O Hf Hf O Hf O Hf O Hf O Hf Hf O Hf O O Hf O Hf Hf O O Hf O Hf O Be Be Be Be O O O O O Be Be Be O O Be", "tags": "1110101000100111000001001001111110110001010111110001001000010100101100101222221122111122212121221122121111222111111212221222212121112121222112111111111111111111", "positions_angstrom": [[2.331, 2.782, 9.945], [2.762, 7.245, 13.751], [0.084, 1.38, 10.435], [10.174, 3.996, 5.459], [6.8, 2.317, 11.941], [6.128, 1.006, 5.937], [6.022, 1.745, 10.61], [4.032, 7.667, 8.56], [0.287, 7.834, 7.775], [8.171, 8.088, 8.124], [4.023, 0.419, 12.689], [9.475, 1.37, 5.85], [5.433, 10.312, 6.831], [3.176, 4.192, 9.747], [9.813, 8.364, 10.107], [8.828, 10.172, 11.587], [9.619, 8.668, 8.525], [2.504, 10.096, 7.093], [2.319, 4.42, 5.837], [2.261, 8.677, 6.291], [0.765, 8.012, 6.23], [6.798, 7.184, 10.113], [1.303, 0.606, 6.72], [10.314, 9.224, 5.62], [2.052, 6.206, 12.689], [5.412, 8.695, 6.514], [7.575, 3.194, 5.761], [5.354, 4.773, 11.916], [4.368, 9.469, 12.13], [2.176, 5.254, 10.351], [6.65, 7.556, 11.68], [9.047, 1.047, 10.791], [10.298, 3.964, 9.986], [4.936, 7.294, 7.256], [7.364, 3.556, 16.199], [0.83, 2.823, 10.578], [6.409, 2.52, 8.063], [6.594, 1.3, 9.124], [6.242, 6.45, 7.703], [4.636, 4.404, 10.514], [8.523, 5.543, 8.683], [9.38, 8.667, 11.637], [10.264, 0.127, 6.504], [8.152, 1.06, 9.458], [0.988, 3.051, 12.173], [3.305, 8.494, 12.934], [5.761, 6.311, 12.243], [5.892, 8.869, 12.276], [9.132, 2.937, 6.167], [0.816, 5.0, 6.091], [6.099, 10.469, 8.314], [2.139, 7.862, 10.453], [6.217, 2.586, 6.438], [9.75, 4.507, 8.557], [3.906, 6.85, 14.811], [9.269, 3.171, 7.772], [0.504, 5.069, 7.689], [4.152, 6.164, 6.38], [0.719, 6.55, 5.527], [4.205, 9.398, 10.541], [3.755, 4.588, 6.61], [6.854, 4.018, 12.001], [2.544, 9.824, 8.685], [3.454, 4.271, 8.174], [10.579, 8.586, 12.702], [7.463, 6.754, 8.696], [1.379, 4.756, 15.145], [8.4, 2.112, 11.834], [3.888, 0.28, 6.69], [4.923, 3.544, 6.112], [3.182, 8.632, 9.557], [9.679, 10.195, 7.967], [5.29, 0.756, 18.646], [3.441, 2.561, 20.335], [0.715, 2.553, 20.529], [4.845, 7.803, 20.825], [3.473, 0.804, 22.286], [8.724, 0.805, 22.286], [0.777, 4.611, 13.27], [5.227, 9.345, 16.594], [0.709, 6.05, 20.534], [8.719, 4.304, 22.3], [10.774, 4.327, 18.698], [8.091, 9.944, 17.298], [5.099, 4.261, 18.701], [7.136, 4.166, 14.708], [10.092, 4.3, 20.825], [3.469, 4.302, 22.295], [1.034, 0.798, 22.344], [8.192, 7.681, 12.186], [3.432, 6.047, 20.338], [7.462, 7.617, 18.114], [8.682, 6.048, 20.339], [9.155, 8.079, 17.217], [8.691, 2.564, 20.339], [0.715, 9.548, 20.526], [10.694, 9.387, 16.673], [0.872, 1.725, 16.321], [2.182, 2.552, 21.917], [8.721, 7.801, 22.29], [2.811, 9.487, 16.717], [6.28, 7.808, 22.355], [3.755, 7.701, 17.082], [1.105, 2.47, 18.232], [2.497, 1.02, 18.521], [4.097, 4.312, 15.677], [4.845, 4.304, 20.824], [7.433, 2.556, 21.922], [5.961, 9.552, 20.533], [6.153, 1.904, 13.332], [10.383, 0.752, 18.581], [1.863, 0.235, 14.293], [1.5, 7.535, 14.805], [2.636, 3.474, 17.486], [5.974, 2.69, 16.463], [1.03, 7.801, 22.35], [6.327, 5.871, 18.284], [6.285, 0.804, 22.347], [10.097, 7.799, 20.822], [6.278, 4.304, 22.353], [6.318, 9.506, 18.217], [4.85, 0.806, 20.821], [3.469, 7.801, 22.292], [7.429, 6.053, 21.925], [5.966, 2.556, 20.532], [9.474, 0.791, 16.494], [5.958, 6.056, 20.538], [1.548, 9.777, 18.323], [3.439, 9.551, 20.336], [0.996, 6.19, 18.344], [0.526, 9.385, 14.441], [9.409, 10.437, 14.743], [2.181, 9.548, 21.917], [3.826, 1.342, 16.093], [8.691, 9.551, 20.337], [4.417, 2.477, 17.846], [1.027, 4.3, 22.351], [10.102, 0.8, 20.819], [7.431, 9.553, 21.919], [10.359, 6.534, 16.627], [5.013, 7.834, 18.716], [2.177, 6.048, 21.921], [10.237, 7.823, 18.783], [4.757, 2.771, 14.515], [8.581, 2.512, 16.346], [2.827, 1.014, 13.348], [2.103, 6.532, 11.068], [4.043, 10.35, 16.383], [7.943, 4.414, 13.415], [2.253, 7.853, 18.537], [4.507, 4.222, 13.134], [7.558, 4.737, 17.302], [9.388, 4.851, 13.299], [5.328, 6.346, 16.676], [1.151, 6.234, 15.72], [2.641, 4.497, 16.223], [4.671, 5.687, 15.449], [2.822, 2.368, 14.116], [2.405, 6.017, 16.894], [2.178, 1.506, 15.34]]}, "run_times": ["melt and quench of 2 cells with the learned potential PET-MAD, 64 runs (160 atoms): 2,552 to 5,423 s each on 4 vCPUs (AMD EPYC, Intel Xeon).", "r²SCAN relaxation, 127 runs (160 atoms): 100 to 763 s each on 16 vCPUs (AMD EPYC, Intel Xeon).", "HSE06 single point, 4 runs (160 atoms): 381 to 795 s each on 16 vCPUs (AMD EPYC, Intel Xeon)."]}